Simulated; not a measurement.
{"formula": "Ba2ZnTeO6", "space_group": "R-3m", "property": "infrared spectrum", "method": {"name": "r²SCAN, from the harmonic vibrations at Γ and the Born charges", "program": "dft", "known_error": "In our tests of r²SCAN on 200 measured infrared and Raman lines of 41 crystals, half of the frequencies were within 1.6% and nine in ten within 7%, soft ones worst, but no intensity was compared with a measurement."}, "notes": ["By symmetry, the optical modes are 7A1g + 9Eg, seen in Raman spectra alone; 8A2u + 10Eu, seen in infrared spectra alone; and 2A1u + 2A2g, seen in neither.", "Only a few kinds of bond are examined in naming a mode's motion, so it may also stretch others.", "The lines are at their harmonic, transverse frequencies, and a negative one is imaginary. Stability away from Γ wasn't calculated. Intensities are areas, averaged over directions and for a mole of the formula as it's written. A relative one has the largest as 100, and is null where symmetry forbids the line. Brackets give the direction of the field that is absorbed. Only the main shares of the kinetic energy are given.", "The values leave out spin–orbit coupling.", "The remaining notes are on the crystal's structure and ground state.", "The gap in r²SCAN is typically 20 to 30% too narrow, by our tests."], "caution": "Some of these results are doubtful; see the notes after them.", "structure": {"cell": {"a": 5.835, "c": 28.715}, "sites": [["Ba", "6c", 0, 0, 0.1276], ["Ba", "6c", 0, 0, 0.2812], ["Zn", "6c", 0, 0, 0.4032], ["Te", "3a", 0, 0, 0], ["Te", "3b", 0, 0, 0.5], ["O", "18h", 0.1531, 0.8469, 0.4598], ["O", "18h", 0.1553, 0.8447, 0.0391]], "relaxed_in": "r²SCAN", "starting_structure": "a calculated one from the Materials Cloud three-dimensional crystals database, as copied in the data set Massive Atomic Diversity"}, "values": {"infrared_active_lines": 18, "strongest_line_cm-1": null, "as_calculated_for_the_unstable_structure": {"strongest_line_cm-1": 607, "its_intensity_km_per_mol": 1188, "total_intensity_km_per_mol": 6595, "highest_polar_longitudinal_frequency_cm-1": 752, "lines": [{"frequency_cm-1": -36, "symmetry": "Eg", "relative_intensity": null, "raman_active": true, "kinetic_energy": "O 83%"}, {"frequency_cm-1": 52, "symmetry": "A2g", "relative_intensity": null, "raman_active": false, "kinetic_energy": "O 100%"}, {"frequency_cm-1": 62, "symmetry": "Eu (⊥ c)", "relative_intensity": 1, "raman_active": false, "kinetic_energy": "Ba 36%, Te 34%, O 20%"}, {"frequency_cm-1": 82, "symmetry": "A1g", "relative_intensity": null, "raman_active": true, "kinetic_energy": "Ba 94%"}, {"frequency_cm-1": 92, "symmetry": "A2u (∥ c)", "relative_intensity": 16, "raman_active": false, "kinetic_energy": "Ba 64%"}, {"frequency_cm-1": 95, "symmetry": "Eg", "relative_intensity": null, "raman_active": true, "kinetic_energy": "Ba 83%"}, {"frequency_cm-1": 100, "symmetry": "A2u (∥ c)", "relative_intensity": 3, "raman_active": false, "kinetic_energy": "Ba 85%"}, {"frequency_cm-1": 106, "symmetry": "A1g", "relative_intensity": null, "raman_active": true, "kinetic_energy": "Ba 97%"}, {"frequency_cm-1": 114, "symmetry": "Eg", "relative_intensity": null, "raman_active": true, "kinetic_energy": "Ba 94%"}, {"frequency_cm-1": 117, "symmetry": "Eu (⊥ c)", "relative_intensity": 17, "raman_active": false, "kinetic_energy": "Ba 64%"}, {"frequency_cm-1": 128, "symmetry": "Eu (⊥ c)", "relative_intensity": 45, "raman_active": false, "kinetic_energy": "Ba 50%, Te 27%, O 23%"}, {"frequency_cm-1": 133, "symmetry": "Eg", "relative_intensity": null, "raman_active": true, "kinetic_energy": "O 93%", "motion": "stretches Zn–O"}, {"frequency_cm-1": 151, "symmetry": "A2g", "relative_intensity": null, "raman_active": false, "kinetic_energy": "O 100%"}, {"frequency_cm-1": 165, "symmetry": "A2u (∥ c)", "relative_intensity": 24, "raman_active": false, "kinetic_energy": "Te 36%, Zn 32%, O 30%"}, {"frequency_cm-1": 183, "symmetry": "Eg", "relative_intensity": null, "raman_active": true, "kinetic_energy": "Zn 89%"}, {"frequency_cm-1": 193, "symmetry": "Eu (⊥ c)", "relative_intensity": 23, "raman_active": false, "kinetic_energy": "Zn 63%, O 27%"}, {"frequency_cm-1": 217, "symmetry": "A1g", "relative_intensity": null, "raman_active": true, "kinetic_energy": "Zn 90%"}, {"frequency_cm-1": 223, "symmetry": "A2u (∥ c)", "relative_intensity": 36, "raman_active": false, "kinetic_energy": "Te 37%, Zn 36%, O 27%"}, {"frequency_cm-1": 234, "symmetry": "A1u", "relative_intensity": null, "raman_active": false, "kinetic_energy": "O 100%"}, {"frequency_cm-1": 241, "symmetry": "Eu (⊥ c)", "relative_intensity": 0, "raman_active": false, "kinetic_energy": "O 99%"}, {"frequency_cm-1": 255, "symmetry": "A1u", "relative_intensity": null, "raman_active": false, "kinetic_energy": "O 100%"}, {"frequency_cm-1": 299, "symmetry": "Eu (⊥ c)", "relative_intensity": 5, "raman_active": false, "kinetic_energy": "O 97%", "motion": "stretches Zn–O"}, {"frequency_cm-1": 346, "symmetry": "Eu (⊥ c)", "relative_intensity": 71, "raman_active": false, "kinetic_energy": "O 53%, Te 44%"}, {"frequency_cm-1": 364, "symmetry": "A2u (∥ c)", "relative_intensity": 43, "raman_active": false, "kinetic_energy": "Te 48%, O 43%"}, {"frequency_cm-1": 366, "symmetry": "Eg", "relative_intensity": null, "raman_active": true, "kinetic_energy": "O 100%"}, {"frequency_cm-1": 379, "symmetry": "A1g", "relative_intensity": null, "raman_active": true, "kinetic_energy": "O 99%"}, {"frequency_cm-1": 383, "symmetry": "Eu (⊥ c)", "relative_intensity": 52, "raman_active": false, "kinetic_energy": "O 70%, Te 27%"}, {"frequency_cm-1": 394, "symmetry": "Eg", "relative_intensity": null, "raman_active": true, "kinetic_energy": "O 100%"}, {"frequency_cm-1": 444, "symmetry": "A2u (∥ c)", "relative_intensity": 14, "raman_active": false, "kinetic_energy": "O 85%"}, {"frequency_cm-1": 456, "symmetry": "A1g", "relative_intensity": null, "raman_active": true, "kinetic_energy": "O 98%", "motion": "stretches Zn–O"}, {"frequency_cm-1": 566, "symmetry": "Eg", "relative_intensity": null, "raman_active": true, "kinetic_energy": "O 100%", "motion": "stretches Te–O"}, {"frequency_cm-1": 603, "symmetry": "Eg", "relative_intensity": null, "raman_active": true, "kinetic_energy": "O 100%", "motion": "stretches Te–O and Zn–O"}, {"frequency_cm-1": 607, "symmetry": "Eu (⊥ c)", "relative_intensity": 100, "raman_active": false, "kinetic_energy": "O 88%", "motion": "stretches Te–O"}, {"frequency_cm-1": 639, "symmetry": "Eu (⊥ c)", "relative_intensity": 50, "raman_active": false, "kinetic_energy": "O 91%", "motion": "stretches Te–O and Zn–O"}, {"frequency_cm-1": 657, "symmetry": "A2u (∥ c)", "relative_intensity": 48, "raman_active": false, "kinetic_energy": "O 90%", "motion": "stretches Te–O"}, {"frequency_cm-1": 690, "symmetry": "A1g", "relative_intensity": null, "raman_active": true, "kinetic_energy": "O 100%", "motion": "stretches Te–O"}, {"frequency_cm-1": 737, "symmetry": "A2u (∥ c)", "relative_intensity": 7, "raman_active": false, "kinetic_energy": "O 89%", "motion": "stretches Te–O"}, {"frequency_cm-1": 743, "symmetry": "A1g", "relative_intensity": null, "raman_active": true, "kinetic_energy": "O 99%", "motion": "stretches Te–O and Zn–O"}]}}, "ground_state": {"method": "r²SCAN", "program": "dft", "energy_above_hull_meV_per_atom": 0, "magnetic_order": "none"}, "notes_on_the_results": {"notes": ["No line or strength counts as a value, since the structure is unstable.", "The Born charges, as means over directions and each element's atoms, are 2.82 for Ba, 2.46 for Zn, 4.90 for Te and −2.17 for O. A line's dipole needn't follow from the mean Born charges, since their principal values run from −3.07 to −1.71 for O.", "An imaginary frequency means that in r²SCAN the crystal would distort along that vibration. Moving the atoms along the vibration at 36i cm⁻¹ would lower the space group to C2/m, or further, depending on how its components are combined."]}, "run_times": {"this_property": ["r²SCAN DFPT Γ-point phonons, permittivity and Born charges with their ground state (20 atoms, 64 k-points, further k-points of its own for the field's response): 51 s on 16 vCPUs (AMD EPYC)."]}}